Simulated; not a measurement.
{"formula": "BN", "space_group": "F-43m", "property": "the electronic and static permittivities, Born charges and optical vibrations at Γ", "method": {"name": "the dielectric response, starting from the crystal as relaxed in BLYP", "program": "our DFT code", "run_in": "BLYP", "as_run": ["Our DFT code calculated the response to a field and the vibrations at Γ by perturbation theory in BLYP, for the relaxed crystal."], "by_quantity": ["birefringence: BLYP, of the electrons alone, at long wavelengths; in size", "refractive index: BLYP, of the electrons alone, at long wavelengths"], "in_general": "Perturbation theory gives the electronic permittivity and, except in most magnets, the Born charges. Where it can't take the ground state's functional, another stands in. Harmonic vibrations give the ions' part. Against measurements, r²SCAN's electronic permittivity was typically 5% off (HSE06's 2%), at worst 31% high or 66% low, and the top frequency 3%. Across 120 crystals, r²SCAN's static permittivity was typically 4% off below 20, and 21% above. Our DFT code gives the electrons' response and force constants. A repeat uses VASP. Our own scripts take slopes where runs give only forces or Berry phases, impose symmetry and sum rules, find the modes, and apply Gonze and Lee's formulas."}, "notes": ["Our DFT code calculated the response to a field and the vibrations at Γ by perturbation theory in BLYP, for the relaxed crystal."], "values": {"electronic_permittivity": 4.53, "static_permittivity": 7.0, "refractive_index": 2.127, "birefringence": 0, "lowest_optical_vibration_at_Γ_in_cm⁻¹": 1000, "highest_vibration_at_Γ_without_the_longitudinal_shift_in_cm⁻¹": 1000, "highest_vibration_at_Γ_with_the_longitudinal_shift_in_cm⁻¹": 1244}, "structure": {"cell": {"a": 3.647}, "sites": [["B", "4a", 0, 0, 0], ["N", "4c", 0.25, 0.25, 0.25]], "relaxed_in": "BLYP", "starting_structure": "a measured one from the Crystallography Open Database"}, "notes_on_the_results": {"notes": ["Electronic permittivity ε∞, with the ions held: 4.53. Well below the gap and above the vibrations, the mean gives a refractive index of 2.127.", "Born charges in e, as means over directions: B +1.93, N −1.93.", "Static permittivity, with the ions free and the cell held: 7.00. The ions' part comes from the vibration at 1000 cm⁻¹, whose kinetic energy is 56% B and 44% N.", "Optical vibrations at Γ, without the longitudinal shift, in cm⁻¹: 1000* (×3). Those marked * are infrared-active. With the field that a long polar wave brings, the highest frequency in any direction is 1244 cm⁻¹."]}, "run_times": {"this_calculation": ["Our DFT code, BLYP DFPT Γ-point phonons, permittivity and Born charges with their ground state (2 atoms, 9×9×9 k-mesh, 10×10×10 k-mesh for the field's response in a reduced basis): 21 s on 4 vCPUs (Intel Xeon)."]}}